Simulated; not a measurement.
{"material": "amorphous SiO₂/largely crystalline HfO₂ with an oxide layer of 50% Ce and 50% W", "family": "dipole layers between amorphous silica and largely crystalline hafnia", "design": {"dopant": "Ce", "codopant": "W", "share": 50}, "added_cations_1e14_per_cm2": {"Ce": 3.63, "W": 3.63}, "method": "Learned potentials made this structure. NEP89 quenched the two films, and PET-MAD relaxed them, and then, with every mass set to 25 u, melted the middle of the stack at 5000 K, held it at 3200 K for 4.5 ps, cooled it to 1400 K in 9 ps and then to 100 K, and relaxed it. r²SCAN at 500 eV (PAW, Γ point, dipole correction) then relaxed it for up to 12 steps, towards 0.12 eV/Å. Atoms tagged 0 stayed where the potentials put them, and those tagged 2 moved as one body. The undoped stacks' and crystalline oxides' values were calculated beforehand in the DFT code, with the same PAW files. A threshold shift is the vacuum step of a blank, which is the same stack with a layer of HfO₂, less this stack's.", "check_against_measurements": "This method missed its check: for six elements, differences between mean shifts were 0.32 V off, where 0.25 was allowed and predicting no change gives 0.44. That supports a large change's direction, and not its size. The other quantities are unchecked. No measured shift was compared for Ce. No measured shift was compared for W.", "limits": "There is no silicon channel, gate metal or fixed charge, and the layer was put at the interface by hand. The potentials have no explicit long-range electrostatics. PET-MAD's energies favour large dipoles more than r²SCAN's do, so it probably exaggerates differences between layers. The slab's free faces can set its gap. The melt's height is fixed by an assumed volume for each oxide, which the added thickness mostly repeats.", "note": "This is one small glass. Its step scatters from glass to glass by 0.6 to 1.2 V, depending on the layer, so only the mean of many is a prediction. A state's shares are as the DFT code divides it among the atoms, and another division would give other shares.", "zero_of_the_shifts": "The blank only adds HfO₂ to HfO₂, which should shift nothing, yet its vacuum step lies 0.26 ± 0.05 V from that of the stack with no layer, for an unknown cause. So the zero of these shifts is unsure by about that much, and those from the blank were mostly more negative than the measured ones.", "threshold_shift_of_all_cells_V": {"mean": -0.465, "standard_error": 0.059, "cells": 124, "mean_from_the_stack_with_no_layer": -0.196}, "r2SCAN": {"vacuum_step_hafnia_less_silica_eV": 0.546, "slab_gap_eV": 0.928, "highest_filled_state_shares": {"Si": 0.0, "O": 0.96, "Hf": 0.04, "W": 0.0, "Ce": 0.0}, "lowest_empty_state_shares": {"Si": 0.0, "O": 0.04, "Hf": 0.0, "W": 0.0, "Ce": 0.95}, "threshold_shift_V": -1.508, "largest_force_left_eV_per_angstrom": 0.114, "dopants": {"Ce": {"effective_coordination_number": 4.82, "oxygen_bond_angstrom": 2.218, "share_of_its_oxygens_on_Si": 0.53, "share_of_its_oxygens_on_Hf": 0.37}, "W": {"effective_coordination_number": 4.74, "oxygen_bond_angstrom": 1.847, "share_of_its_oxygens_on_Si": 0.16, "share_of_its_oxygens_on_Hf": 0.58}}, "Si_O_Si_bridges": 40, "oxygens_on_one_Si": 15, "O_O_bonds": 0}, "structure_from_the_learned_potentials": {"cell_angstrom": [10.5, 10.5, 30.0], "elements": "Si O Si O O Si Si O Si O O O O Si O Si O O O O Si O Si O O Si Si Si O O O O Si O O Si O O O Si O O O Si O Si O O O O O O O Si Si O O O O O O O Si Si Si O Si O O Si O O Hf Hf Hf Hf Hf O O O Hf Hf O Hf Hf O O O O O O Hf O O O O O O Hf Hf O Hf O O O O O O Hf O O O Hf O Hf O Hf Hf O O O O O Hf O Hf O O O O O Hf Hf O Hf Hf O O O O O O O O O W O Ce O O O O W O O O O O O Ce Ce O W O W O O O O Ce O O", "tags": "1111001010010000000001011110000101010010101000101011001100011111111100112221222221112211211212121111121211121212221211212212121212211221211121221111111111111111111111111111", "positions_angstrom": [[7.041, 4.75, 8.996], [9.333, 4.898, 15.89], [9.48, 0.396, 11.312], [9.243, 9.389, 11.905], [0.617, 8.298, 5.681], [5.634, 7.336, 8.362], [0.012, 3.805, 15.905], [6.863, 6.361, 8.812], [9.767, 8.016, 11.32], [8.092, 10.269, 7.758], [0.619, 5.64, 5.817], [4.91, 8.014, 9.623], [3.835, 1.949, 5.191], [0.667, 4.243, 6.647], [4.625, 6.351, 7.536], [8.202, 0.136, 6.163], [4.425, 3.103, 7.432], [7.179, 9.641, 5.351], [0.771, 4.534, 8.246], [8.822, 2.155, 8.392], [4.677, 1.736, 8.271], [5.767, 4.07, 9.708], [8.435, 2.931, 7.025], [3.344, 1.541, 12.758], [2.498, 4.173, 18.394], [0.496, 5.694, 12.126], [4.685, 0.828, 12.175], [1.352, 7.004, 6.277], [7.817, 1.752, 6.04], [5.42, 7.312, 5.19], [9.778, 3.491, 6.325], [2.46, 9.214, 9.653], [3.579, 0.453, 5.834], [6.815, 5.443, 12.128], [2.006, 3.444, 6.214], [3.755, 8.756, 10.538], [9.753, 10.49, 5.683], [1.272, 7.04, 7.911], [3.412, 7.604, 11.603], [5.799, 8.831, 5.756], [0.71, 9.736, 14.451], [2.869, 7.014, 5.729], [4.078, 4.135, 11.737], [7.788, 0.97, 8.806], [6.238, 1.427, 8.595], [0.658, 9.84, 6.179], [8.293, 4.622, 10.016], [2.009, 0.063, 5.624], [0.036, 8.232, 9.861], [0.725, 9.852, 7.788], [8.172, 0.639, 10.334], [4.388, 10.113, 11.143], [3.978, 0.544, 7.412], [3.627, 3.347, 6.037], [8.242, 5.478, 11.419], [0.292, 0.273, 10.281], [5.976, 8.555, 7.349], [4.214, 4.76, 5.438], [7.401, 4.099, 7.548], [0.273, 7.279, 12.368], [8.554, 7.023, 10.994], [3.972, 2.18, 9.68], [7.296, 2.016, 17.668], [0.892, 5.936, 8.983], [4.846, 3.155, 10.707], [1.646, 4.939, 12.862], [0.904, 9.57, 9.383], [7.867, 7.481, 17.298], [4.566, 9.791, 5.273], [4.319, 6.324, 5.933], [9.691, 1.302, 12.599], [0.993, 5.727, 10.497], [6.825, 4.409, 23.279], [9.412, 2.656, 24.377], [4.162, 9.658, 24.37], [8.99, 2.826, 20.854], [9.415, 9.656, 24.375], [8.266, 0.909, 24.803], [5.416, 6.157, 22.794], [2.694, 6.158, 22.99], [1.578, 4.409, 23.281], [2.092, 2.871, 20.181], [1.574, 4.543, 21.188], [9.906, 9.302, 20.781], [9.412, 6.155, 24.376], [5.456, 4.412, 24.754], [6.849, 8.043, 21.192], [8.641, 9.582, 18.917], [0.206, 7.911, 24.743], [5.674, 6.22, 19.889], [3.842, 8.746, 20.504], [1.579, 7.909, 23.273], [4.079, 3.705, 20.327], [8.264, 4.409, 24.805], [7.966, 5.256, 18.742], [0.205, 4.404, 24.751], [0.132, 2.893, 19.687], [9.218, 7.374, 20.476], [0.406, 6.154, 20.66], [2.589, 10.097, 19.834], [1.108, 8.021, 21.184], [6.828, 7.904, 23.275], [5.495, 8.024, 13.59], [2.692, 2.661, 22.993], [2.988, 9.87, 17.786], [0.064, 5.727, 18.593], [3.584, 6.197, 17.002], [0.167, 2.651, 22.795], [5.597, 2.394, 20.455], [7.946, 6.155, 22.983], [7.403, 3.182, 16.587], [5.413, 2.667, 22.794], [6.829, 0.909, 23.275], [2.691, 9.66, 22.982], [5.59, 9.515, 20.679], [5.455, 0.91, 24.742], [10.29, 1.134, 18.541], [4.157, 5.377, 19.139], [8.266, 7.902, 24.803], [6.97, 3.916, 21.022], [7.941, 2.66, 22.988], [3.015, 7.912, 24.8], [1.893, 1.496, 18.616], [4.162, 2.66, 24.38], [6.678, 0.841, 21.171], [1.576, 0.908, 23.276], [9.557, 4.959, 12.228], [3.015, 0.907, 24.801], [2.231, 1.044, 15.704], [0.164, 9.66, 22.79], [5.456, 7.909, 24.746], [7.633, 5.165, 16.871], [1.746, 9.425, 16.207], [3.015, 4.412, 24.81], [4.164, 6.159, 24.379], [7.586, 6.034, 20.484], [5.414, 9.654, 22.787], [1.866, 1.038, 21.166], [4.982, 0.465, 15.911], [2.397, 6.521, 19.278], [0.171, 6.154, 22.796], [0.039, 10.401, 16.847], [0.206, 0.904, 24.749], [7.938, 9.656, 22.993], [6.186, 5.652, 15.357], [1.559, 5.902, 17.686], [7.661, 0.552, 16.977], [4.85, 6.275, 12.541], [4.279, 0.821, 20.051], [5.64, 1.999, 11.556], [8.352, 2.164, 18.919], [9.328, 4.811, 21.035], [4.588, 5.075, 15.959], [5.845, 2.074, 18.42], [4.08, 3.339, 15.684], [0.458, 3.071, 14.488], [9.507, 0.806, 20.755], [3.528, 8.89, 15.16], [5.457, 4.724, 17.628], [3.649, 1.477, 17.183], [10.245, 0.917, 14.805], [5.989, 9.209, 18.602], [5.186, 9.465, 14.778], [3.773, 5.449, 14.308], [7.456, 9.18, 17.632], [6.605, 8.998, 15.788], [5.529, 0.159, 13.395], [1.357, 4.718, 16.204], [10.229, 2.486, 16.819], [2.657, 3.29, 13.757], [0.629, 9.812, 19.327], [1.308, 7.485, 16.823]]}, "structure_after_r2SCAN": {"cell_angstrom": [10.5, 10.5, 30.0], "elements": "Si O Si O O Si Si O Si O O O O Si O Si O O O O Si O Si O O Si Si Si O O O O Si O O Si O O O Si O O O Si O Si O O O O O O O Si Si O O O O O O O Si Si Si O Si O O Si O O Hf Hf Hf Hf Hf O O O Hf Hf O Hf Hf O O O O O O Hf O O O O O O Hf Hf O Hf O O O O O O Hf O O O Hf O Hf O Hf Hf O O O O O Hf O Hf O O O O O Hf Hf O Hf Hf O O O O O O O O O W O Ce O O O O W O O O O O O Ce Ce O W O W O O O O Ce O O", "tags": "1111001010010000000001011110000101010010101000101011001100011111111100112221222221112211211212121111121211121212221211212212121212211221211121221111111111111111111111111111", "positions_angstrom": [[7.078, 4.754, 9.0], [9.974, 4.582, 15.65], [9.478, 0.284, 11.296], [9.168, 9.266, 11.818], [0.617, 8.298, 5.681], [5.634, 7.336, 8.362], [0.575, 3.418, 15.697], [6.863, 6.361, 8.812], [9.747, 7.897, 11.288], [8.092, 10.269, 7.758], [0.619, 5.64, 5.817], [4.902, 7.962, 9.633], [3.835, 1.949, 5.191], [0.667, 4.243, 6.647], [4.625, 6.351, 7.536], [8.202, 0.136, 6.163], [4.425, 3.103, 7.432], [7.179, 9.641, 5.351], [0.771, 4.534, 8.246], [8.822, 2.155, 8.392], [4.677, 1.736, 8.271], [5.788, 4.092, 9.688], [8.435, 2.931, 7.025], [3.605, 1.47, 12.79], [3.03, 3.783, 18.162], [0.673, 5.665, 12.126], [4.883, 0.758, 12.097], [1.352, 7.004, 6.277], [7.817, 1.752, 6.04], [5.42, 7.312, 5.19], [9.778, 3.491, 6.325], [2.45, 9.097, 9.655], [3.579, 0.453, 5.834], [6.965, 5.148, 12.166], [2.006, 3.444, 6.214], [3.779, 8.752, 10.555], [9.753, 10.49, 5.683], [1.272, 7.04, 7.911], [3.525, 7.694, 11.723], [5.799, 8.831, 5.756], [1.33, 9.414, 14.25], [2.869, 7.014, 5.729], [4.132, 4.096, 11.697], [7.788, 0.97, 8.806], [6.238, 1.427, 8.595], [0.658, 9.84, 6.179], [8.36, 4.559, 9.962], [2.009, 0.063, 5.624], [0.012, 8.098, 9.806], [0.725, 9.852, 7.788], [8.185, 0.622, 10.326], [4.429, 10.166, 10.976], [3.978, 0.544, 7.412], [3.627, 3.347, 6.037], [8.368, 5.298, 11.435], [0.285, 0.139, 10.272], [5.976, 8.555, 7.349], [4.214, 4.76, 5.438], [7.401, 4.099, 7.548], [0.309, 7.233, 12.315], [8.558, 6.869, 11.026], [3.984, 2.189, 9.674], [7.866, 1.705, 17.443], [0.938, 5.933, 9.009], [4.915, 3.128, 10.676], [1.832, 5.054, 12.974], [0.901, 9.458, 9.366], [8.598, 7.229, 16.954], [4.566, 9.791, 5.273], [4.319, 6.324, 5.933], [9.789, 1.098, 12.614], [1.228, 5.681, 10.502], [7.395, 4.001, 23.052], [9.983, 2.248, 24.15], [4.732, 9.25, 24.143], [9.534, 2.431, 20.66], [9.985, 9.247, 24.148], [8.836, 0.501, 24.576], [5.986, 5.749, 22.567], [3.264, 5.75, 22.763], [2.149, 4.001, 23.054], [2.614, 2.427, 20.044], [2.138, 4.15, 20.966], [10.49, 8.89, 20.572], [9.982, 5.746, 24.15], [6.026, 4.003, 24.527], [7.43, 7.638, 20.956], [9.27, 9.345, 18.632], [0.776, 7.503, 24.516], [6.207, 5.785, 19.682], [4.453, 8.295, 20.234], [2.149, 7.501, 23.046], [4.601, 3.23, 20.113], [8.834, 4.001, 24.578], [8.469, 4.976, 18.491], [0.775, 3.996, 24.524], [0.683, 2.47, 19.493], [9.785, 6.989, 20.188], [0.955, 5.754, 20.427], [3.188, 9.664, 19.61], [1.674, 7.618, 20.965], [7.398, 7.496, 23.048], [6.072, 7.876, 13.245], [3.262, 2.253, 22.766], [3.574, 9.496, 17.581], [0.574, 5.266, 18.312], [4.153, 5.906, 16.933], [0.737, 2.243, 22.568], [6.173, 1.976, 20.222], [8.516, 5.747, 22.756], [7.951, 2.934, 16.423], [5.983, 2.259, 22.567], [7.399, 0.501, 23.048], [3.262, 9.251, 22.755], [6.177, 9.114, 20.436], [6.025, 0.502, 24.515], [10.814, 0.702, 18.387], [4.628, 4.987, 19.065], [8.836, 7.493, 24.576], [7.529, 3.509, 20.79], [8.511, 2.252, 22.762], [3.585, 7.504, 24.573], [2.451, 1.097, 18.445], [4.732, 2.252, 24.153], [7.269, 0.446, 20.943], [2.146, 0.5, 23.049], [9.768, 4.841, 12.137], [3.585, 0.499, 24.574], [2.759, 0.681, 15.617], [0.734, 9.252, 22.563], [6.026, 7.501, 24.519], [8.308, 4.91, 16.62], [2.319, 9.041, 16.054], [3.585, 4.004, 24.584], [4.734, 5.751, 24.152], [8.13, 5.658, 20.273], [5.985, 9.246, 22.56], [2.428, 0.598, 20.958], [5.574, 0.24, 15.673], [2.824, 6.113, 19.105], [0.741, 5.746, 22.569], [0.597, 9.982, 16.647], [0.776, 0.496, 24.522], [8.508, 9.248, 22.766], [6.723, 5.43, 15.365], [2.095, 5.482, 17.474], [8.296, 0.279, 16.691], [5.065, 6.297, 12.481], [4.866, 0.384, 19.863], [5.768, 1.983, 11.46], [8.89, 1.816, 18.721], [9.878, 4.417, 20.783], [5.154, 4.752, 15.926], [6.406, 1.64, 18.179], [4.599, 3.059, 15.42], [0.958, 2.714, 14.256], [10.085, 0.402, 20.522], [4.163, 8.561, 14.998], [5.817, 4.169, 17.541], [4.129, 1.25, 17.002], [10.762, 0.529, 14.648], [6.658, 8.811, 18.349], [5.738, 9.298, 14.59], [4.277, 5.278, 14.279], [8.102, 8.892, 17.34], [7.202, 8.75, 15.496], [5.853, -0.028, 13.126], [1.976, 4.268, 15.949], [10.771, 2.115, 16.609], [3.029, 3.353, 13.671], [1.215, 9.402, 19.122], [1.854, 7.071, 16.594]]}, "run_times": ["melt and quench of 2 cells with the learned potential PET-MAD, 64 runs (172 atoms): 3,196 to 5,453 s each on 4 vCPUs (AMD EPYC).", "r²SCAN relaxation, 128 runs (172 atoms): 432 to 8,788 s each on 16 vCPUs (AMD EPYC, Intel Xeon).", "HSE06 single point, 4 runs (172 atoms): 599 to 1,943 s each on 16 vCPUs (AMD EPYC, Intel Xeon)."]}